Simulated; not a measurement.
{"formula": "BaY2PdSe4", "space_group": "Cmcm", "property": "orbital make-up of the electronic states", "method": {"name": "r²SCAN+rVV10, with Löwdin's projections of the states", "program": "our DFT code", "known_error": "In our tests on 61 crystals, our DFT code and VASP agreed within 0.05 eV on a centre and 1 point on a share nine times in ten, but another choice of orbitals often changes a share by 10 to 60% of itself, and typically moves a centre by 0.1 eV, or by 0.3 for an early metal's d and 0.7 for a metal's p."}, "notes": ["Our DFT code projects the states on free atoms' orbitals, made orthogonal by Löwdin's method, and our own script averages over energy, so counts and shares are approximate.", "A shell's centre is the mean energy of the middle 80% of its filled states, over all its element's atoms, and its marks are the means around their 10% and 90% points. Its count includes its share of the bonds, so a formally empty shell has one too.", "Energies are from the valence-band top, and states are counted down to −12 eV, or −17 for Ba 5p, Y 4d and Se 4p. A shell may have gaps between its marks, so its centre is a mean and needn't be a level. Weight in a distant band can pull a mark far out, and the centre too.", "The shares of the highest filled and the lowest empty state are means over any states that are degenerate with them. Those within 0.3 eV can differ, since a flatter band nearby can outweigh that state.", "The rest of the states lies in shells that aren't named, such as most elements' outer s, or in no orbital, as between the atoms. Most metals' empty p shells aren't projected on, so their neighbours' counts and shares take in part of that weight.", "The empty d shell of Ba is projected on for the shares, and not for the counts.", "The d shells of Ba and Y are wide enough to take in part of the neighbours' states, so their weight in the filled states can be too high.", "These states are calculated without spin–orbit coupling, which would split Ba 5p and Se 4p."], "caution": "The crystal's structure or ground state is in some doubt; see the notes after the results.", "values": {"filled_shells": {"Ba 5p": {"electrons_per_atom": 6.0, "centre_eV": -13.38, "lower_mark_eV": -14.4, "upper_mark_eV": -12.5}, "Y 4d": {"electrons_per_atom": 1.9, "centre_eV": null, "lower_mark_eV": null, "upper_mark_eV": -1.2}, "Pd 4d": {"electrons_per_atom": 9.4, "centre_eV": -2.3, "lower_mark_eV": -4.4, "upper_mark_eV": -0.8}, "Se 4p": {"electrons_per_atom": 4.9, "centre_eV": -3.43, "lower_mark_eV": -4.8, "upper_mark_eV": -1.4}}, "shares_within_0.3_eV_of_the_valence_band_top_percent": {"Pd 4d": 47, "Se 4p": 38, "Y 4d": 8, "Ba 5d": 4, "the rest": 3}, "shares_within_0.3_eV_of_the_conduction_band_bottom_percent": {"Y 4d": 71, "Se 4p": 9, "Ba 5d": 7, "Pd 4d": 7, "the rest": 6}, "shares_of_the_highest_filled_state_percent": {"Se 4p": 47, "Pd 4d": 42, "Ba 5d": 6, "Y 4d": 4, "the rest": 1}, "shares_of_the_lowest_empty_state_percent": {"Y 4d": 75, "Se 4p": 8, "Pd 4d": 6, "Ba 5d": 4, "the rest": 8}}, "structure": {"cell": {"a": 4.157, "b": 13.868, "c": 14.262}, "sites": [["Ba", "4c", 0, 0.1182, 0.25], ["Y", "8f", 0, 0.367, 0.0718], ["Pd", "4c", 0, 0.8439, 0.25], ["Se", "4a", 0, 0, 0], ["Se", "4c", 0, 0.4508, 0.25], ["Se", "8f", 0, 0.2706, 0.6082]], "relaxed_in": "r²SCAN+rVV10", "starting_structure": "a calculated one from the Alexandria database"}, "ground_state": {"method": "r²SCAN+rVV10", "program": "our DFT code", "energy_above_hull_meV_per_atom": 50, "magnetic_order": "none"}, "notes_on_the_results": {"notes": ["Part of Y 4d lies far down, among the s bands, which pull its lower mark down to −11.3 eV, and can pull its centre too, which comes out at −3.86 eV, so neither is given as a value.", "The highest energy at which Ba 5p holds most of the states is −12.55 eV, and the next band begins 7.15 eV above that.", "The remaining notes are on the crystal's structure and ground state.", "At its size, the gap in r²SCAN+rVV10 is typically 20 to 40% too narrow, by our tests, and can be under half the real one."]}, "run_times": {"this_property": ["Our DFT code, r²SCAN+rVV10 single point with density of states, 2 runs (16 atoms, 192 k-points, 784-point k-mesh for the density of states): 68 to 87 s each on 16 vCPUs (AMD EPYC).", "Of these, the runs added for the analysis of the shells (methods run: r²SCAN+rVV10) used 18 vCPU-minutes.", "Of these, the runs added for the analysis of the band edges (methods run: r²SCAN+rVV10) used 23 vCPU-minutes.", "A calculation may also rest on runs that weren't added for it."]}}